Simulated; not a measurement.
{"formula": "VO(OH)2", "space_group": "C2/c", "property": "Bader charges", "method": {"name": "r²SCAN+U+rVV10 (U = 1 eV on V), with Bader's analysis of the density", "program": "our DFT code", "known_error": "In our tests on over 100 crystals, our DFT code's and VASP's mean charges of an element differed by 0.01 e in the median, and by about 0.3 e at most, in perchlorates, where our DFT code's match a calculation with all the electrons."}, "notes": ["Sites are numbered by element in the order of the structure's list, and are given only where an element's atoms differ by 0.05 e or more.", "A Bader charge is not an oxidation state: in a salt it's usually smaller, and in an alloy it also counts how the atoms share the space.", "Our own script averages the atoms' charges, and gives any maximum of the density on a bond between two like atoms of a non-metal or metalloid to those atoms.", "The remaining notes are on the crystal's structure and ground state.", "r²SCAN+U+rVV10 can choose the wrong magnetic order, or give one to a crystal that really has none.", "A U can give moments to a compound with one d electron that really has none, as it does the metal SrVO₃, and VO₂, whose ions really pair."], "caution": "The crystal's structure or ground state is in some doubt; see the notes after the results.", "structure": {"cell": {"a": 10.465, "b": 3.845, "c": 6.004, "beta": 124.03}, "sites": [["V", "4e", 0, 0.0841, 0.25], ["O", "4e", 0, 0.5071, 0.25], ["O", "8f", 0.1484, 0.002, 0.1455], ["H", "8f", 0.2251, 0.1898, 0.7387]], "relaxed_in": "r²SCAN+U+rVV10 (U = 1 eV on V)", "starting_structure": "a calculated one from the Materials Project"}, "values": {"mean_charges_e": {"V": 2.18, "O": -1.15, "H": 0.64}, "charges_of_unlike_sites_e": {"O1": -0.95, "O2": -1.26}, "mean_basin_volumes_Å3": {"V": 7.3, "O": 13.3, "H": 1.4}}, "ground_state": {"method": "r²SCAN+U+rVV10", "program": "our DFT code", "energy_above_hull_meV_per_atom": 0, "magnetic_order": "ferromagnetic", "kind_of_order_is_decided_in_this_method": false}, "notes_on_the_results": {"notes": ["The remaining notes are on the crystal's structure and ground state.", "The magnetic order is undecided, since the lowest states are too close to rank with confidence.", "The gap depends on the order: in r²SCAN+U+rVV10 and on the same k-points, another state, with opposed spins and no net moment, has a gap that is 0.28 eV wider."]}, "run_times": {"this_property": ["Our DFT code, r²SCAN+U+rVV10 single point with Bader charges (12 atoms, 480 k-points, spin-polarised): 21 s on 16 vCPUs (AMD EPYC)."]}}